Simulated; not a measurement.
{"formula": "MoBr3", "space_group": "Pmmn", "property": "relaxed structure and ground state", "method": {"name": "MS2", "program": "VASP 6.6.1", "in_general": "The crystal is relaxed with density functional theory in VASP, a plane-wave PAW code, using MS2, a meta-GGA functional, with spin. DFT starts from a learned potential's guess (PET-MAD or PET-OMat) where that lies near the starting structure, and from the starting structure too where the guess goes far. A few collinear magnetic orders are tried wherever a moment survives, and the relaxation keeps the starting symmetry unless such an order lowers it. All this is at 0 K, for perfectly ordered crystals, without zero-point energy, spin–orbit coupling, a Hubbard U or long-range dispersion forces. VASP gives the energies, forces and stresses, and our own optimiser moves the atoms and the cell, with the stress corrected for the finite cutoff. In our tests, runs on one structure settled in states up to 0.17 eV per atom apart, and volumes were up to 8% too small."}, "caution": "Some of these results are doubtful; see the notes after them.", "structure": {"origin_choice": 2, "cell": {"a": 6.115, "b": 12.106, "c": 7.003}, "sites": [["Mo", "4f", 0.019, 0.25, 0.2451], ["Br", "2a", 0.25, 0.25, 0.939], ["Br", "2b", 0.25, 0.75, 0.4655], ["Br", "4e", 0.25, 0.0966, 0.3982], ["Br", "4e", 0.25, 0.6051, 0.8995]], "relaxed_in": "MS2", "starting_structure": "a measured one from the Crystallography Open Database", "before_relaxation": {"space_group": "Pmmn", "origin_choice": 2, "cell": {"a": 6.077, "b": 11.442, "c": 6.605}, "sites": [["Mo", "4f", 0.0135, 0.25, 0.2461], ["Br", "2a", 0.25, 0.25, 0.9273], ["Br", "2b", 0.25, 0.75, 0.4427], ["Br", "4e", 0.25, 0.0896, 0.4069], ["Br", "4e", 0.25, 0.5955, 0.9082]]}}, "values": {"volume_Å3_per_atom": 32.4, "density_g_per_cm3": 4.3, "formation_energy_eV_per_atom": -0.664, "band_gap_eV": 1.86, "least_direct_gap_eV": 1.86, "magnetic_order": "antiferromagnetic", "net_spin_moment_μB_per_formula_unit": 0.0, "largest_atomic_spin_moment_μB": 1.75}, "measured": ["Measured at 298 K: a = 6.077 Å, b = 11.442 Å and c = 6.605 Å (Merlino et al., Chemistry of Materials, 2004; COD 4000455). The relaxed volume is 12.9% larger. In the measured cell, the relaxed fractional coordinates put every atom within 0.16 Å of its measured place."], "notes_on_the_results": {"notes": ["Relaxed MoBr₃: space group Pmmn, 16 atoms in the primitive cell, 32.40 Å³ per atom, 4.30 g/cm³", "Neighbours: Mo has 6 Br (3 at 2.57 and 3 at 2.61 Å) and 2 Mo at 2.82 and 3.29 Å [MoBr₆ octahedron, angles 84 to 93°]. Br1 has 2 Mo at 2.57 Å (67° apart). Br2 has 2 Mo at 2.61 Å (78° apart). Br3 has 2 Mo at 2.57 Å (67° apart). Br4 has 2 Mo at 2.61 Å (78° apart).", "The strongest bonds, judged by their lengths, form chains, and the shortest contact between those is Br–Br at 4.10 Å.", "DFT ends in this structure both from the starting structure and from a learned potential's guess.", "Formation energy: −0.664 eV per atom, from bcc Mo (space group Im-3m) and solid Br₂ (space group Cmce).", "Magnetism: antiferromagnetic, with no net moment. Spins are opposed in all of the Mo–Mo pairs at 2.82 Å and in all at 3.29 Å. The spins form alternating (110) layers, 2.5 to 2.9 Å apart. The moments within atomic spheres, whose radii are about 0.4 of each atom's shortest bond and so grow with it, are Mo ±1.75 μB.", "This is the lowest state found from 18 collinear starts. On the structure relaxed from parallel spins, rougher runs with fewer k-points give the states these energies in meV per Mo, by the share of Mo–Mo pairs that are opposed: all at 2.79 Å, none at 6.99 Å, all at 7.03 Å and all at 7.06 Å, −53; this order (all at 2.79 Å, all at 6.99 Å, none at 7.03 Å and all at 7.06 Å), −52; all at 2.79 Å, all at 6.99 Å, all at 7.03 Å and none at 7.06 Å, −52; all at 2.79 Å, none at 6.99 Å, none at 7.03 Å and none at 7.06 Å, −52; parallel, 0. With each relaxed and with the full k-points, this state lies 56 meV per Mo below parallel spins. The order that is lowest in the list has no final run to set against this one, so the pattern of the opposed spins is in doubt. The list leaves out further states, from −48 up.", "Band gap (MS2): 1.86 eV, direct, at the zone-boundary point k = (0.5, 0.5, 0). The valence bands are as high at Γ, to within 0.01 eV. Here k is in the reciprocal axes of the conventional cell."], "on_the_method": {"caveats": ["The order that is lowest in the list has no final run to set against this one, so the pattern of the opposed spins is in doubt."]}}, "run_times": {"this_calculation": ["VASP, MS2 single point, 31 runs (light settings): from 2.8 min (16 atoms, 8 k-points) to 21 min (32 atoms, 4 k-points, spin-polarised) on 4 vCPUs, summing to 4.4 h.", "VASP, MS2 single point, 26 runs: from 4.4 min (16 atoms, 36 k-points, spin-polarised, light settings) to 13 min (32 atoms, 8 k-points, spin-polarised, light settings) on 16 vCPUs, summing to 3.8 h.", "The learned potential PET-OMat, finite-difference Hessian to precondition DFT's relaxation, 24 runs: from 7 s (16 atoms) to 19 s (32 atoms) on 4 vCPUs, summing to 4.7 min.", "VASP, MS2 relaxation, 24 runs: from 4.7 min (16 atoms, 8 k-points, spin-polarised, 3 steps) to 66 min (32 atoms, 9 k-points, spin-polarised, 10 steps) on 16 vCPUs, summing to 7.9 h.", "VASP, MS2 single point with band energies (16 atoms, 48 k-points, bands at 128 k-points, spin-polarised): 50 min on 16 vCPUs (AMD EPYC).", "Together these used 219 vCPU-hours."]}}